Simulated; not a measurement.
{"formula": "RhSb2", "space_group": "Pnnm", "property": "relaxed structure and formation energy", "method": {"name": "r²SCAN", "program": "dft", "known_error": "On compounds other than oxides and halides in our tests, it missed measured formation enthalpies by 0.06 eV per atom and volumes by 1.6% on average. Its competing phases and elements may have used any of our builds. Put on one zero, their energies agreed within 0.13 meV per atom in nine of ten, but about one magnetic run in fifty ended in another state."}, "notes": ["A learned potential took the relaxation's first steps, and DFT finished it. No distortion of lower symmetry was looked for, except any that an order of spins or orbitals brings, so the crystal may be unstable against one.", "The values with spin–orbit coupling rest on a further run, with no atom moved. All the others leave it out.", "The hull is built from a list of measured and predicted phases of these elements, in the same method. Most of those were relaxed by a learned potential and then loosely by DFT, which in a few left the potential's cell as it was.", "In our tests the cohesive energies of 22 transition metals missed by 0.4 eV per atom on average, and a compound carries its elements' errors in proportion.", "The states at the Fermi level are averaged over about 0.1 eV.", "The formation energy is relative to fcc Rh and rhombohedral Sb."], "structure": {"cell": {"a": 5.727, "b": 6.615, "c": 3.524}, "sites": [["Rh", "2a", 0, 0, 0], ["Sb", "4g", 0.1937, 0.3621, 0]], "relaxed_in": "r²SCAN", "before_relaxation": {"source": "a calculated one from the Alexandria database", "space_group": "Pnnm", "cell": {"a": 5.763, "b": 6.662, "c": 3.536}, "sites": [["Rh", "2a", 0, 0, 0], ["Sb", "4g", 0.1935, 0.3611, 0]]}}, "values": {"formation_energy_eV_per_atom": -0.484, "energy_above_hull_meV_per_atom": 20, "cohesive_energy_eV_per_atom": 3.99, "band_gap_eV": 0.0, "states_at_fermi_level_per_eV_per_atom": 0.23, "unenhanced_sommerfeld_coefficient_mJ_per_K2_per_mol_of_atoms": 0.54, "density_g_per_cm3": 8.62, "volume_Å3_per_atom": 22.25, "magnetic_order": "none", "formation_energy_with_spin_orbit_eV_per_atom": -0.481, "band_gap_with_spin_orbit_eV": 0.0, "states_at_fermi_level_with_spin_orbit_per_eV_per_atom": 0.23, "dimensions_of_bonding": 3, "is_polar": false, "nearest_neighbours_Å": {"Rh–Sb": 2.64}, "neighbours": {"Rh": "6 Sb (2 at 2.64 and 4 at 2.65 Å) [octahedron, angles 83 to 97°]", "Sb": "3 Rh (1 at 2.64 and 2 at 2.65 Å) and 1 Sb at 2.87 Å"}, "shortest_distances_of_other_pairs_Å": {"Rh–Rh": 3.52}, "lowest_mixture_of_other_formulas": [{"formula": "RhSb3", "space_group": "Im-3", "share_of_atoms": 0.667, "formation_energy_eV_per_atom": -0.443, "structure_is_from": "the Materials Project"}, {"formula": "RhSb", "space_group": "Pnma", "share_of_atoms": 0.333, "formation_energy_eV_per_atom": -0.524, "structure_is_from": "the Materials Project"}], "energy_above_that_mixture_meV_per_atom": -15}, "measured": ["Measured at an unlisted temperature, in space group P2_1/c: a = 6.616 Å, b = 6.560 Å, c = 6.686 Å and β = 116.82° (Acta Chemica Scandinavica 25, 411, 1971; COD 1540266). The relaxed volume is 3.1% larger. The relaxed crystal is more symmetric than the measured one: its cell's shape differs by strains of up to 0.7%, and its atoms are displaced by up to 0.24 Å. The measured crystal has twice as many atoms in its primitive cell.", "Measured on RhSb2 (P21/c): density 8.89 g/cm³ (X-ray density).", "Measured on RhSb2 (arsenopyrite, P21/c): density 8.89 g/cm³ (298 K).", "Measured on RhSb2 (P21/c): density 8.85 g/cm³.", "Measured on Sb2Rh (P21/c): volume 21.58 Å³/atom (diffraction)."], "notes_on_the_results": {"notes": ["The crystal lies 20 meV per atom above another structure of this formula, a measured one (COD 1540266) in space group P2_1/c. That structure has a formation energy of −0.505 eV per atom and 22.2 Å³ per atom, and is listed with 12 atoms in its primitive cell. On its own mesh of k-points, that structure's gap is 0.1 eV in r²SCAN (a full calculation, which looks between those k-points, may find it up to 1 eV narrower, or closed).", "No lower state came from starting with parallel spins."]}, "run_times": {"relaxation_and_ground_state": ["The learned potential PET-MAD, first guess at the structure, which DFT may not use (6 atoms): 18 s on 4 vCPUs (AMD EPYC).", "r²SCAN single point, 5 runs (6 atoms): from 7 s (72 k-points, spin-polarised) to 13 s (240 k-points, spin-polarised, light settings) on 4 vCPUs (AMD EPYC), summing to 51 s.", "r²SCAN relaxation (6 atoms, 280 k-points, 7 steps): 16 s on 4 vCPUs (AMD EPYC).", "r²SCAN relaxation (6 atoms, 660 k-points, 4 steps): 11 s on 16 vCPUs (AMD EPYC).", "r²SCAN single point with band energies (6 atoms, 320 k-points, bands at 282 k-points): 9 s on 16 vCPUs (AMD EPYC).", "r²SCAN single point with density of states (6 atoms, 160 k-points, 1,280-point k-mesh for the density of states): 10 s on 4 vCPUs (AMD EPYC).", "r²SCAN+SOC single point with density of states (6 atoms, 160 k-points, 1,280-point k-mesh for the density of states): 17 s on 16 vCPUs (AMD EPYC).", "Together these used 16 vCPU-minutes."]}}